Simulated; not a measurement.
{"formula": "Ti", "space_group": "P6_3/mmc", "property": "orbital make-up of the electronic states", "method": {"name": "r²SCAN, with Löwdin's projections of the states", "program": "our DFT code", "known_error": "In our tests on 61 crystals, our DFT code and VASP agreed within 0.05 eV on a centre and 1 point on a share nine times in ten, but another choice of orbitals often changes a share by 10 to 60% of itself, and typically moves a centre by 0.1 eV, or by 0.3 for an early metal's d and 0.7 for a metal's p."}, "notes": ["Our DFT code projects the states on free atoms' orbitals, made orthogonal by Löwdin's method, and our own script averages over energy, so counts and shares are approximate.", "A shell's centre is the mean energy of the middle 80% of its filled states, over all its element's atoms, and its marks are the means around their 10% and 90% points. Its count includes its share of the bonds, so a formally empty shell has one too.", "Energies are from the Fermi level, and states are counted down to −17 eV. A shell may have gaps between its marks, so its centre is a mean and needn't be a level. Weight in a distant band can pull a mark far out, and the centre too.", "Densities of states are of both spins, and are converged to about 5%, except beside narrow peaks and in dips. Those at the Fermi level are averaged over about 0.1 eV, so beside a steep edge they take in its tail.", "The rest of the states lies in shells that aren't named, such as most elements' outer s, or in no orbital, as between the atoms. Most metals' empty p shells aren't projected on, so their neighbours' counts and shares take in part of that weight.", "The remaining notes are on the crystal's structure and ground state.", "A real form can lie above another if it is made at high pressure or temperature. DFT can also misrank two forms, as r²SCAN puts rutile above anatase, and hcp Co above bcc."], "caution": "The crystal's structure or ground state is in some doubt; see the notes after the results.", "values": {"filled_shells": {"Ti 3d": {"electrons_per_atom": 2.9, "centre_eV": -1.42, "lower_mark_eV": -2.6, "upper_mark_eV": -0.4}}, "states_at_the_fermi_level_per_eV_per_atom": 0.81, "mean_states_per_eV_per_atom_in_ranges_from_the_fermi_level": {"−1.5 to 0 eV": 1.21, "−0.3 to 0 eV": 0.71, "0 to 0.3 eV": 1.39, "0 to 1.5 eV": 1.92}, "shares_at_the_fermi_level_percent": {"Ti 3d": 90, "the rest": 10}, "states_at_the_fermi_level_per_eV_per_atom_of_its_element": {"Ti 3d": 0.73}}, "structure": {"cell": {"a": 2.936, "c": 4.638}, "sites": [["Ti", "2c", "1/3", "2/3", 0.25]], "relaxed_in": "r²SCAN", "starting_structure": "a measured one from the Crystallography Open Database"}, "ground_state": {"method": "r²SCAN", "program": "our DFT code", "energy_above_hull_meV_per_atom": 22, "magnetic_order": "none"}, "notes_on_the_results": {"notes": ["Within 1.5 eV of the Fermi level the density of states, per eV and atom and averaged over about 0.1 eV, is highest (2.46) at +1.15 eV. Within 1.5 eV of the Fermi level it is lowest (0.70) at −0.20 eV.", "The remaining notes are on the crystal's structure and ground state.", "The crystal lies 22 meV per atom above another structure of this formula, one from the Materials Project in space group P6/mmm."]}, "run_times": {"this_property": ["Our DFT code, r²SCAN single point with density of states (2 atoms, 1,568 k-points, 9,464-point k-mesh for the density of states): 4 s on 4 vCPUs (AMD EPYC)."]}}